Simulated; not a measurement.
{"material": "TiS on CdZnTe₂(001)", "family": "metallic compounds on III–V and II–VI semiconductors", "design": {"semiconductor": "CdZnTe2", "face": "(001)", "contact": "TiS"}, "name": "TiS on CdZnTe₂(001)", "semiconductor": "CdZnTe2", "semiconductor_face": "(001)", "contact": "TiS", "contact_structure": "relaxed from COD 9008918", "contact_space_group": "P6_3/mmc", "spin": "none, so any magnetic order is left out", "terminating_element": null, "segregated_element": null, "method": "Periodic cells of alternating semiconductor and contact, each with two interfaces and its own orientation of the contact, which takes the strain. The learned potential PET-MAD chose each cell's endings and arrangement. Our DFT code then relaxed all but the semiconductor's middle in r²SCAN (PAW, 480 eV). A barrier joins r²SCAN's Fermi level to the bulk's HSE06 band edges through the electrostatic potential in that middle, with spin–orbit coupling in the valence edge. It and the interface energy are means of the cell's two interfaces. The interface energy is against the bulk semiconductor and the strained contact, whose strain energy is the learned potential's, at the chemical potentials given, which are in the middle of any range that is left free, and against the pure element for any added atoms. That with no reservoir has each cell at the potentials that favour it least, of those that the two crystals allow with the difference between the two mixed elements held as given. A relaxation has settled once its forces are under 0.12 eV/Å and the next step promises under 0.03 eV, or once they are under 0.35 eV/Å and two steps have gained under 0.03 eV.", "check_against_measurements": {"summary": "This method failed its comparison with measurements on such contacts. Against 47 published barriers of cleanly laid contacts on III–V crystals, nearly all pure metals and two on an antimony-covered face, it was 0.30 eV off (root mean square), and 0.19 eV too low on average. The difference between two contacts on one crystal was 0.22 eV off, which is worse than the 0.17 eV of predicting none, though the difference between two semiconductors under one metal did beat that. These compounds, the ordered alloys and interface energies are unchecked. So these values are this method's, and aren't known to be a real contact's.", "properties": {}}, "notes": ["with one cell, the barrier is that of the arrangement found, and another search could give a different one", "every interface is clean and at 0 K; the search lets the outer 3 to 4 Å of each crystal mix, which for a reactive metal can take up most or all of the contact, as that may be only 11 Å thick", "the search is short and can miss the lowest arrangement, and the barriers have no image lowering or band bending", "the k-mesh is shifted to leave out the zone's centre, so states at a band's very edge aren't sampled; a negative barrier means that the Fermi level lies in the band, and its size is rough", "VASP supplied the band edges' small steps from the k-mesh to the true extrema, and the spin–orbit shift", "the two mixed elements' chemical potentials differ as the energies of formation of CdTe and ZnTe do, or as nearly as the contact allows", "CdZnTe₂ is an ordered crystal, which stands for the alloy with equal parts", "a parent compound's calculated gap is 0.2 to 0.4 eV too narrow, so this crystal's is probably narrower than the real alloy's", "the comparison with measurements above has no II–VI crystal; in a separate one, electron barriers on ZnS, ZnTe and CdTe were nearly 0.4 eV too low"], "caution": "Some of these results are doubtful; see the notes after them.", "electron_barrier_eV": 0.65, "hole_barrier_eV": 0.83, "hse06_band_gap_eV": 1.48, "interface_energy_J_per_m2": 0.77, "interface_energy_with_no_reservoir_J_per_m2": 0.99, "values_are": "means over the cells", "cells_without_a_result": 0, "barrier_standard_error_eV": 0.14, "barrier_standard_error_is": "from the 0.14 eV by which such a contact's cells usually scatter", "chemical_potentials_against_the_elements_eV": {"Cd": -0.56, "Zn": -0.56, "Te": -0.56, "Ti": -1.59, "S": -1.59}, "cells": [{"contact_face": "(10-10)", "contact_strains_percent": [-1.5, -3.3], "area_angstrom2": 39.9, "formula": "Cd8S16Te18Ti16Zn8", "electron_barrier_eV": 0.65, "hole_barrier_eV": 0.83, "interface_energy_J_per_m2": 0.77, "rough_electron_barriers_at_the_semiconductors_upper_and_lower_faces_from_the_field_in_its_middle_eV": [0.71, 0.59], "k_mesh": [4, 4, 1], "largest_force_eV_per_angstrom": 0.042, "relaxation_settled": true, "thickest_mixed_layer_angstrom": 0.0, "contact_atoms": 32, "contact_atoms_over_3.6_angstrom_from_the_semiconductors": 26, "structure_from_the_learned_potential": {"lattice_angstrom": [[4.468, 4.468, 0.0], [-4.468, 4.468, 0.0], [0.064, 0.336, 40.604]], "species": ["Ti", "Ti", "Ti", "Ti", "S", "S", "S", "S", "Ti", "Ti", "Te", "Te", "Cd", "Cd", "Te", "Te", "Zn", "Zn", "Te", "Te", "Cd", "Cd", "Te", "Te", "Zn", "Zn", "Te", "Te", "Cd", "Cd", "Te", "Te", "Zn", "Zn", "Te", "Te", "Cd", "Cd", "Te", "Te", "Zn", "Zn", "Te", "Te", "Ti", "Ti", "S", "S", "S", "S", "Ti", "Ti", "Ti", "Ti", "S", "S", "S", "S", "Ti", "Ti", "Ti", "Ti", "S", "S", "S", "S"], "cartesian_positions_angstrom": [[1.055, 3.018, -17.488], [-1.151, 5.23, -17.442], [3.334, 5.249, -17.27], [1.075, 7.504, -17.25], [-3.362, 5.29, -16.286], [-1.13, 3.026, -16.283], [2.136, 4.071, -15.57], [-0.078, 6.333, -15.417], [-0.134, 8.554, -14.649], [2.129, 6.244, -14.634], [-2.289, 4.224, -12.999], [2.711, 4.627, -12.41], [-2.34, 6.556, -11.22], [-2.279, 2.471, -10.806], [-0.136, 6.669, -9.329], [0.059, 2.257, -9.286], [-0.013, -0.018, -7.847], [0.018, 4.481, -7.814], [2.234, 4.468, -6.376], [-2.234, 4.468, -6.376], [2.234, 2.234, -4.653], [2.234, 6.702, -4.653], [0.0, 6.702, -2.929], [0.0, 2.234, -2.929], [0.0, 0.0, -1.464], [0.0, 4.468, -1.464], [2.234, 4.468, 0.0], [-2.234, 4.468, 0.0], [2.234, 2.234, 1.724], [2.234, 6.702, 1.724], [0.0, 6.702, 3.447], [0.0, 2.234, 3.447], [0.0, 0.0, 4.912], [0.0, 4.468, 4.912], [2.234, 4.468, 6.376], [-2.234, 4.468, 6.376], [2.242, 2.225, 8.095], [2.246, 6.711, 8.096], [0.008, 6.695, 9.819], [0.008, 2.227, 9.825], [4.39, 4.455, 11.277], [0.089, 4.464, 11.277], [-2.228, 4.463, 12.614], [2.24, 4.463, 12.908], [-2.269, 6.566, 14.714], [-2.166, 2.357, 14.683], [0.003, 2.217, 15.478], [-2.234, 4.447, 15.697], [-1.053, 7.842, 16.311], [1.109, 5.583, 16.323], [1.202, 3.284, 17.336], [-1.157, 1.161, 17.436], [-3.293, 3.28, 17.504], [-1.156, 5.67, 17.411], [-3.359, 5.577, 18.433], [-1.039, 3.39, 18.432], [2.22, 4.435, 19.303], [-0.015, 6.663, 19.347], [-2.221, 2.228, 20.222], [-4.466, 4.444, 20.261], [0.015, 4.453, 20.445], [-2.237, 6.685, 20.377], [-0.021, 2.187, 21.322], [-2.249, 4.432, 21.339], [1.163, 5.619, 22.236], [-1.081, 7.82, 22.231]]}, "structure_relaxed_in_r2scan": {"lattice_angstrom": [[4.468, 4.468, 0.0], [-4.468, 4.468, 0.0], [0.077, 0.362, 40.6]], "species": ["Ti", "Ti", "Ti", "Ti", "S", "S", "S", "S", "Ti", "Ti", "Te", "Te", "Cd", "Cd", "Te", "Te", "Zn", "Zn", "Te", "Te", "Cd", "Cd", "Te", "Te", "Zn", "Zn", "Te", "Te", "Cd", "Cd", "Te", "Te", "Zn", "Zn", "Te", "Te", "Cd", "Cd", "Te", "Te", "Zn", "Zn", "Te", "Te", "Ti", "Ti", "S", "S", "S", "S", "Ti", "Ti", "Ti", "Ti", "S", "S", "S", "S", "Ti", "Ti", "Ti", "Ti", "S", "S", "S", "S"], "cartesian_positions_angstrom": [[1.049, 2.994, -17.511], [-1.168, 5.214, -17.485], [3.327, 5.235, -17.173], [1.067, 7.495, -17.165], [-3.354, 5.285, -16.284], [-1.136, 3.024, -16.281], [2.098, 4.036, -15.517], [-0.111, 6.292, -15.405], [-0.12, 8.52, -14.666], [2.098, 6.25, -14.65], [-2.282, 4.194, -12.984], [2.723, 4.662, -12.393], [-2.334, 6.561, -11.263], [-2.284, 2.464, -10.766], [-0.154, 6.68, -9.313], [0.078, 2.276, -9.278], [-0.016, 0.001, -7.857], [0.022, 4.496, -7.816], [2.234, 4.468, -6.376], [-2.234, 4.468, -6.376], [2.234, 2.234, -4.653], [2.234, 6.702, -4.653], [0.0, 6.702, -2.929], [0.0, 2.234, -2.929], [0.0, 0.0, -1.464], [0.0, 4.468, -1.464], [2.234, 4.468, 0.0], [-2.234, 4.468, 0.0], [2.234, 2.234, 1.724], [2.234, 6.702, 1.724], [0.0, 6.702, 3.447], [0.0, 2.234, 3.447], [0.0, 0.0, 4.912], [0.0, 4.468, 4.912], [2.234, 4.468, 6.376], [-2.234, 4.468, 6.376], [2.238, 2.223, 8.099], [2.236, 6.713, 8.101], [0.001, 6.694, 9.819], [0.005, 2.226, 9.819], [4.386, 4.461, 11.275], [0.089, 4.456, 11.275], [-2.231, 4.458, 12.595], [2.236, 4.467, 12.908], [-2.281, 6.562, 14.71], [-2.156, 2.364, 14.689], [0.0, 2.216, 15.474], [-2.241, 4.447, 15.675], [-1.048, 7.858, 16.302], [1.092, 5.582, 16.311], [1.22, 3.247, 17.309], [-1.178, 1.2, 17.425], [-3.269, 3.267, 17.489], [-1.196, 5.695, 17.379], [-3.363, 5.576, 18.453], [-1.033, 3.41, 18.453], [2.213, 4.424, 19.293], [-0.037, 6.666, 19.335], [-2.233, 2.225, 20.195], [-4.468, 4.451, 20.256], [0.011, 4.459, 20.48], [-2.244, 6.688, 20.451], [-0.048, 2.179, 21.345], [-2.269, 4.415, 21.357], [1.185, 5.643, 22.237], [-1.067, 7.846, 22.24]]}}], "notes_on_the_results": {"notes": ["in cell 1 the two interfaces together are rich in the semiconductor's anions, as the search could choose among a face's endings and add atoms; a real contact with fewer to draw on could have another barrier", "the search could add or remove atoms at the chemical potentials given, as if from a reservoir, and the interface energy includes what that gained; had the two crystals been their only source, with pure elements left over or the alloy's proportions shifted, the same cells would give 0.99 J/m², or less if those elements reacted in turn", "along (001) this ordered alloy is a stack of pure planes, and the search tried only three of each face's four endings, so which parent compound's layer meets the contact, and a surplus of up to a plane, may come from that limit or from only a slight preference"]}, "run_times": ["structure search with the learned potential PET-MAD (66 atoms): 568 s on 16 vCPUs (AMD EPYC).", "r²SCAN relaxation in our DFT code (66 atoms): 63 s on 16 vCPUs (AMD EPYC).", "r²SCAN single point in our DFT code (66 atoms): 127 s on 16 vCPUs (AMD EPYC)."]}